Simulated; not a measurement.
{"formula": "HfZnGa", "space_group": "P6_3/mmc", "property": "orbital make-up of the electronic states", "method": {"name": "r²SCAN, with Löwdin's projections of the states", "program": "our DFT code", "known_error": "In our tests on 61 crystals, our DFT code and VASP agreed within 0.05 eV on a centre and 1 point on a share nine times in ten, but another choice of orbitals often changes a share by 10 to 60% of itself, and typically moves a centre by 0.1 eV, or by 0.3 for an early metal's d and 0.7 for a metal's p."}, "notes": ["Our DFT code projects the states on free atoms' orbitals, made orthogonal by Löwdin's method, and our own script averages over energy, so counts and shares are approximate.", "A shell's centre is the mean energy of the middle 80% of its filled states, over all its element's atoms, and its marks are the means around their 10% and 90% points. Its count includes its share of the bonds, so a formally empty shell has one too.", "In our tests against measurement (in arXiv:1505.05245 and arXiv:2007.11150), r²SCAN put the d states of Zn and Cd 1.6 to 3.2 eV too high.", "Energies are from the Fermi level, and states are counted down to −17 eV. A shell may have gaps between its marks, so its centre is a mean and needn't be a level. Weight in a distant band can pull a mark far out, and the centre too.", "Densities of states are of both spins, and are converged to about 5%, except beside narrow peaks and in dips. Those at the Fermi level are averaged over about 0.1 eV, so beside a steep edge they take in its tail.", "The rest of the states lies in shells that aren't named, such as most elements' outer s, or in no orbital, as between the atoms. Most metals' empty p shells aren't projected on, so their neighbours' counts and shares take in part of that weight.", "These states are calculated without spin–orbit coupling, which would split Hf 5d."], "values": {"filled_shells": {"Hf 5d": {"electrons_per_atom": 3.4, "centre_eV": -2.47, "lower_mark_eV": -6.9, "upper_mark_eV": -0.5}, "Zn 3d": {"electrons_per_atom": 9.9, "centre_eV": -7.88, "lower_mark_eV": -8.2, "upper_mark_eV": -7.5}, "Ga 4s": {"electrons_per_atom": 1.2, "centre_eV": -7.51, "lower_mark_eV": -9.7, "upper_mark_eV": -3.8}, "Ga 4p": {"electrons_per_atom": 2.9, "centre_eV": -3.32, "lower_mark_eV": -7.4, "upper_mark_eV": -1.2}}, "states_at_the_fermi_level_per_eV_per_atom": 0.31, "mean_states_per_eV_per_atom_in_ranges_from_the_fermi_level": {"−1.5 to 0 eV": 0.45, "−0.3 to 0 eV": 0.34, "0 to 0.3 eV": 0.27, "0 to 1.5 eV": 0.33}, "shares_at_the_fermi_level_percent": {"Hf 5d": 75, "Ga 4p": 12, "Zn 3d": 2, "Ga 4s": 1, "the rest": 10}, "states_at_the_fermi_level_per_eV_per_atom_of_its_element": {"Hf 5d": 0.7, "Zn 3d": 0.016, "Ga 4s": 0.01, "Ga 4p": 0.12}}, "structure": {"cell": {"a": 4.258, "c": 6.327}, "sites": [["Hf", "2a", 0, 0, 0], ["Zn", "2c", "1/3", "2/3", 0.25], ["Ga", "2d", "1/3", "2/3", 0.75]], "relaxed_in": "r²SCAN", "starting_structure": "a calculated one from the Alexandria database"}, "ground_state": {"method": "r²SCAN", "program": "our DFT code", "energy_above_hull_meV_per_atom": 17, "magnetic_order": "none"}, "notes_on_the_results": {"notes": ["Within 1.5 eV of the Fermi level the density of states, per eV and atom and averaged over about 0.1 eV, is highest (0.75) at the upper end of that range. Within 1.5 eV of the Fermi level it is lowest (0.20) at +0.45 eV."]}, "run_times": {"this_property": ["Our DFT code, r²SCAN single point with density of states (6 atoms, 600 k-points, 3,564-point k-mesh for the density of states): 28 s on 4 vCPUs (AMD EPYC)."]}}